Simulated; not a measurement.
{"material": "amorphous Co₅₇P₂₅Ta₁₈", "nominal_atomic_percent": {"Co": 57.0, "P": 25.0, "Ta": 18.0}, "how_its_cells_were_made": "The learned potential PET-OMat-S 1.0 cooled 4 melts of about 100 atoms (starting temperature 1800 to 2300 K) at 20 to 26 K/ps, with its pressure corrected to DFT's, to 45% of their starting temperature, and then to 300 K in a few ps. VASP, in r²SCAN at one k-point, with collinear spin from a ferromagnetic start, then relaxed each glass's atoms and volume at 0 K. So fast a quench leaves more disorder than a real glass has, and the composition may really crystallise or unmix.", "cell": "Number 4 of 4. One cell's values scatter about the glass's.", "atoms_in_the_cell": {"Co": 57, "P": 25, "Ta": 18}, "structure": {"method": "A learned potential's quench, relaxed in r²SCAN by VASP.", "cubic_cell_side_angstrom": 10.65, "positions_angstrom": {"Co": [[10.41, 9.39, 10.38], [2.71, 4.48, 0.77], [5.0, 9.05, 8.42], [0.0, 1.9, 2.94], [0.05, 7.9, 8.07], [9.28, 0.73, 1.02], [4.84, 0.13, 10.29], [4.76, 0.61, 4.16], [0.61, 9.74, 3.73], [0.52, 4.46, 3.03], [0.95, 4.2, 9.77], [9.88, 5.82, 9.37], [3.11, 6.43, 5.98], [5.0, 7.56, 4.98], [4.97, 2.9, 5.03], [2.4, 8.33, 4.46], [10.4, 3.52, 7.01], [2.6, 8.17, 7.91], [0.51, 5.88, 1.17], [2.04, 1.96, 1.41], [4.58, 4.38, 2.3], [8.77, 0.4, 9.06], [8.55, 8.14, 6.25], [1.03, 9.52, 6.38], [2.57, 6.65, 10.1], [9.09, 9.46, 2.66], [5.25, 5.12, 6.03], [6.73, 4.21, 3.64], [5.94, 7.89, 2.68], [4.15, 9.11, 1.44], [9.38, 10.59, 6.64], [2.78, 2.35, 9.75], [3.75, 1.34, 6.39], [4.04, 6.79, 1.29], [8.33, 4.24, 8.22], [7.26, 6.24, 9.76], [9.29, 4.51, 4.65], [0.96, 5.24, 5.37], [4.22, 0.92, 1.81], [2.46, 10.43, 0.38], [7.19, 6.28, 7.25], [7.02, 1.7, 4.17], [9.29, 1.99, 5.21], [3.34, 4.46, 4.63], [7.15, 1.5, 10.6], [4.59, 3.54, 8.17], [8.86, 5.47, 2.55], [1.12, 1.46, 6.37], [1.47, 5.76, 7.91], [0.6, 0.96, 10.04], [6.99, 3.8, 10.27], [2.42, 2.09, 4.29], [7.06, 10.1, 7.2], [9.08, 7.36, 0.7], [4.89, 5.25, 10.28], [6.7, 1.94, 8.17], [2.68, 10.44, 2.97]], "P": [[5.51, 2.43, 2.85], [0.5, 3.09, 4.88], [0.2, 3.32, 1.2], [6.32, 8.12, 6.68], [8.83, 1.97, 7.4], [9.56, 9.41, 4.9], [3.03, 4.64, 9.2], [8.76, 0.86, 3.32], [0.65, 0.1, 1.69], [6.68, 10.32, 9.28], [4.48, 1.46, 8.55], [4.44, 9.17, 3.59], [3.49, 8.66, 9.99], [0.98, 2.33, 8.41], [6.29, 4.75, 8.39], [8.33, 9.48, 0.53], [5.07, 5.75, 3.86], [10.65, 10.09, 8.29], [2.25, 0.09, 5.1], [6.06, 1.04, 6.05], [2.59, 3.59, 2.75], [8.7, 5.04, 0.36], [0.52, 7.38, 10.15], [1.16, 7.33, 6.2], [8.05, 7.6, 2.66]], "Ta": [[4.56, 6.63, 8.11], [6.13, 8.27, 0.1], [2.49, 10.65, 8.43], [2.55, 3.68, 6.78], [4.9, 2.77, 0.36], [8.34, 8.28, 8.8], [7.38, 3.59, 6.05], [2.49, 6.18, 3.15], [6.54, 5.7, 1.54], [9.58, 5.93, 6.79], [6.98, 9.61, 4.58], [8.2, 2.99, 1.94], [10.36, 7.1, 3.84], [4.13, 9.46, 6.22], [9.42, 2.79, 9.85], [6.57, 0.07, 1.92], [7.4, 6.39, 4.74], [1.52, 8.33, 1.69]]}}, "density": {"method": "The volume that VASP's r²SCAN gave after the learned potential's quench.", "known_error": "Against 31 measured amorphous metals it was 3% high on average, and its root-mean-square error in a change was 9%.", "g_per_cm3": 10.2}}